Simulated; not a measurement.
{"material": "amorphous SiO₂/largely crystalline HfO₂ with an oxide layer of 75% Al and 25% La", "family": "dipole layers between amorphous silica and largely crystalline hafnia", "design": {"dopant": "Al", "codopant": "La", "share": 25}, "added_cations_1e14_per_cm2": {"Al": 5.44, "La": 1.81}, "method": "Learned potentials made this structure. NEP89 quenched the two films, and PET-MAD relaxed them, and then, with every mass set to 25 u, melted the middle of the stack at 5000 K, held it at 3200 K for 4.5 ps, cooled it to 1400 K in 9 ps and then to 100 K, and relaxed it. r²SCAN at 500 eV (PAW, Γ point, dipole correction) then relaxed it for up to 12 steps, towards 0.12 eV/Å. Atoms tagged 0 stayed where the potentials put them, and those tagged 2 moved as one body. The undoped stacks' and crystalline oxides' values were calculated beforehand in the DFT code, with the same PAW files. A threshold shift is the vacuum step of a blank, which is the same stack with a layer of HfO₂, less this stack's.", "check_against_measurements": "This method missed its check: for six elements, differences between mean shifts were 0.32 V off, where 0.25 was allowed and predicting no change gives 0.44. That supports a large change's direction, and not its size. The other quantities are unchecked. Measured with Al alone, in other stacks: +40 mV for each 10¹⁴/cm² (Suarez-Segovia et al., IEEE Electron Device Letters), and +0.12 V for 0.56 nm of its oxide (Zheng et al., IEEE Transactions on Electron Devices, 2022).", "limits": "There is no silicon channel, gate metal or fixed charge, and the layer was put at the interface by hand. The potentials have no explicit long-range electrostatics. PET-MAD's energies favour large dipoles more than r²SCAN's do, so it probably exaggerates differences between layers. The slab's free faces can set its gap. The melt's height is fixed by an assumed volume for each oxide, which the added thickness mostly repeats.", "note": "This is one small glass. Its step scatters from glass to glass by 0.6 to 1.2 V, depending on the layer, so only the mean of many is a prediction. A state's shares are as the DFT code divides it among the atoms, and another division would give other shares.", "zero_of_the_shifts": "The blank only adds HfO₂ to HfO₂, which should shift nothing, yet its vacuum step lies 0.26 ± 0.05 V from that of the stack with no layer, for an unknown cause. So the zero of these shifts is unsure by about that much, and those from the blank were mostly more negative than the measured ones. This layer's mean shift is negative from the blank and positive from the stack with no layer, so the calculation doesn't show which way it moves a threshold.", "threshold_shift_of_all_cells_V": {"mean": -0.22, "standard_error": 0.081, "cells": 126, "mean_from_the_stack_with_no_layer": 0.052}, "r2SCAN": {"vacuum_step_hafnia_less_silica_eV": -0.871, "slab_gap_eV": 4.013, "highest_filled_state_shares": {"O": 0.94, "Si": 0.0, "Hf": 0.04, "La": 0.0, "Al": 0.01}, "lowest_empty_state_shares": {"O": 0.39, "Si": 0.0, "Hf": 0.61, "La": 0.0, "Al": 0.0}, "threshold_shift_V": -0.649, "largest_force_left_eV_per_angstrom": 0.085, "dopants": {"Al": {"effective_coordination_number": 4.1, "oxygen_bond_angstrom": 1.782, "share_of_its_oxygens_on_Si": 0.43, "share_of_its_oxygens_on_Hf": 0.52}, "La": {"effective_coordination_number": 4.12, "oxygen_bond_angstrom": 2.376, "share_of_its_oxygens_on_Si": 0.22, "share_of_its_oxygens_on_Hf": 0.67}}, "Si_O_Si_bridges": 42, "oxygens_on_one_Si": 12, "O_O_bonds": 0}, "structure_from_the_learned_potentials": {"cell_angstrom": [10.5, 10.5, 29.0], "elements": "O Si O Si O O O Si O O Si Si O O Si Si O Si O Si O O O O O O Si O O Si Si O Si O O O O O O O O O Si O Si Si Si Si O O O O O O O O Si Si O O O O Si Si O O Si O O O O Si O O Hf O Hf O O O O O O O Hf Hf O Hf O O O O O O O O O O O Hf O Hf O O O Hf Hf O Hf O Hf O O O O Hf O O O O O Hf Hf Hf O Hf O Hf O O O O O Hf Hf O Hf Hf Hf O Hf O Hf O La O O O O La Al O Al Al O O O O O O Al Al O Al", "tags": "10011010111001110001011000111001110010000001100101111000100010110011111012112111111111122212211122222221211122212221212122211111222121122221112211111111111111111111", "positions_angstrom": [[5.17, 0.55, 12.802], [8.084, 5.656, 6.724], [2.458, 1.23, 7.92], [1.491, 2.087, 11.254], [7.578, 0.855, 15.578], [4.621, 7.228, 5.629], [2.18, 2.95, 10.046], [8.967, 0.831, 7.308], [1.562, 6.966, 10.889], [3.917, 6.437, 10.134], [6.556, 0.815, 16.799], [7.81, 8.662, 6.925], [7.625, 8.585, 8.558], [8.272, 6.489, 10.699], [6.68, 6.235, 10.886], [6.44, 8.996, 9.622], [8.011, 5.58, 8.352], [2.859, 3.557, 5.891], [8.404, 7.239, 6.397], [3.107, 7.191, 11.406], [5.014, 1.647, 7.366], [6.256, 4.733, 10.48], [0.177, 2.801, 11.952], [6.356, 9.006, 6.293], [0.539, 3.223, 8.088], [4.599, 8.04, 8.092], [6.334, 3.198, 11.06], [9.528, 4.328, 10.258], [10.077, 10.05, 13.688], [5.016, 5.669, 6.043], [3.93, 6.607, 8.518], [6.695, 9.691, 11.077], [1.226, 7.364, 9.352], [6.705, 2.087, 17.852], [9.648, 1.973, 6.359], [4.716, 5.544, 7.62], [0.998, 0.678, 10.645], [10.43, 6.488, 9.076], [6.643, 5.344, 5.959], [5.637, 10.237, 8.882], [2.336, 6.854, 8.276], [2.965, 3.714, 7.502], [6.07, 1.26, 8.513], [7.849, 2.919, 11.649], [6.154, 9.79, 12.614], [10.417, 3.417, 6.569], [4.815, 8.59, 6.563], [4.232, 1.891, 12.93], [9.85, 0.458, 8.602], [9.558, 9.563, 11.014], [9.135, 7.704, 12.971], [5.579, 8.42, 16.514], [6.554, 6.258, 12.539], [3.967, 4.629, 5.296], [7.546, 1.38, 7.866], [0.984, 8.976, 9.168], [9.172, 9.248, 12.561], [3.644, 0.997, 6.778], [3.87, 9.921, 6.348], [9.304, 4.615, 6.339], [5.158, 3.022, 12.183], [1.226, 3.705, 5.587], [9.116, 5.712, 9.55], [9.306, 3.723, 11.757], [8.76, 9.914, 6.52], [3.258, 1.998, 5.531], [0.068, 10.155, 9.824], [6.023, 7.516, 10.181], [6.005, 2.209, 9.819], [3.617, 6.358, 12.693], [2.738, 1.705, 12.228], [2.073, 2.758, 8.454], [5.039, 2.531, 19.886], [3.361, 9.131, 21.882], [1.477, 3.89, 18.102], [8.664, 7.823, 20.002], [1.609, 8.017, 22.168], [1.52, 5.125, 19.728], [0.186, 10.249, 18.27], [4.623, 3.678, 16.419], [0.011, 7.726, 17.959], [10.206, 2.716, 18.202], [3.017, 9.962, 18.516], [8.793, 5.278, 20.087], [3.416, 1.235, 19.464], [3.392, 6.346, 19.622], [4.965, 0.716, 16.575], [10.36, 0.104, 23.271], [8.608, 4.201, 23.697], [5.107, 4.201, 23.704], [5.499, 8.55, 13.343], [8.611, 1.395, 23.646], [1.612, 9.455, 23.695], [5.098, 7.777, 19.808], [6.943, 10.117, 17.902], [5.141, 0.03, 19.665], [10.359, 9.131, 21.882], [8.608, 9.453, 23.697], [5.109, 6.644, 23.647], [3.361, 5.351, 23.273], [10.356, 1.354, 21.686], [3.361, 0.1, 23.274], [1.606, 6.645, 23.64], [8.532, 2.537, 20.025], [1.605, 1.397, 23.643], [10.245, 1.241, 19.548], [10.471, 6.478, 19.617], [3.44, 4.721, 18.358], [6.86, 0.102, 23.273], [3.362, 3.881, 21.882], [8.608, 2.766, 22.171], [9.08, 9.061, 16.16], [6.855, 3.882, 21.883], [3.361, 1.354, 21.691], [5.11, 9.452, 23.7], [3.725, 5.617, 16.44], [6.854, 6.605, 21.691], [5.298, 5.24, 19.942], [6.857, 9.133, 21.881], [1.622, 2.164, 19.994], [10.359, 6.603, 21.687], [8.608, 8.017, 22.171], [6.858, 5.35, 23.275], [1.629, 9.057, 17.272], [10.15, 5.118, 17.969], [8.82, 8.99, 18.217], [7.367, 4.499, 18.301], [4.831, 9.001, 18.197], [1.612, 4.203, 23.697], [3.36, 6.604, 21.689], [5.113, 1.395, 23.649], [8.597, 10.495, 19.711], [8.611, 6.642, 23.641], [5.462, 3.924, 18.318], [7.054, 6.259, 19.498], [10.36, 3.879, 21.882], [5.109, 8.014, 22.172], [1.611, 2.765, 22.169], [10.36, 5.351, 23.27], [1.688, 7.648, 20.101], [6.874, 1.043, 19.631], [7.675, 7.276, 17.747], [5.108, 2.764, 22.174], [6.858, 1.356, 21.689], [10.108, 6.491, 16.012], [3.792, 2.096, 14.439], [5.025, 6.299, 15.058], [2.852, 2.189, 17.688], [7.797, 6.428, 15.078], [2.04, 9.4, 13.88], [3.862, 2.053, 16.168], [9.122, 4.822, 12.935], [5.09, 6.867, 13.445], [6.484, 6.912, 16.293], [1.808, 4.876, 16.364], [1.407, 7.848, 15.533], [5.522, 5.913, 17.485], [3.204, 7.412, 17.762], [7.736, 9.922, 13.259], [3.123, 8.739, 11.84], [8.947, 3.952, 18.856], [8.662, 10.165, 14.916], [2.18, 10.321, 15.87], [8.186, 6.263, 13.365]]}, "structure_after_r2SCAN": {"cell_angstrom": [10.5, 10.5, 29.0], "elements": "O Si O Si O O O Si O O Si Si O O Si Si O Si O Si O O O O O O Si O O Si Si O Si O O O O O O O O O Si O Si Si Si Si O O O O O O O O Si Si O O O O Si Si O O Si O O O O Si O O Hf O Hf O O O O O O O Hf Hf O Hf O O O O O O O O O O O Hf O Hf O O O Hf Hf O Hf O Hf O O O O Hf O O O O O Hf Hf Hf O Hf O Hf O O O O O Hf Hf O Hf Hf Hf O Hf O Hf O La O O O O La Al O Al Al O O O O O O Al Al O Al", "tags": "10011010111001110001011000111001110010000001100101111000100010110011111012112111111111122212211122222221211122212221212122211111222121122221112211111111111111111111", "positions_angstrom": [[5.427, 0.713, 12.756], [8.084, 5.656, 6.724], [2.458, 1.23, 7.92], [1.607, 2.067, 11.243], [8.324, 1.086, 15.39], [4.621, 7.228, 5.629], [2.248, 2.96, 10.037], [8.967, 0.831, 7.308], [1.664, 6.983, 10.887], [3.992, 6.377, 10.111], [7.299, 1.026, 16.608], [7.81, 8.662, 6.925], [7.625, 8.585, 8.558], [8.383, 6.543, 10.658], [6.805, 6.306, 10.888], [6.488, 9.043, 9.643], [8.011, 5.58, 8.352], [2.859, 3.557, 5.891], [8.404, 7.239, 6.397], [3.24, 7.234, 11.333], [5.014, 1.647, 7.366], [6.393, 4.806, 10.473], [0.269, 2.765, 11.903], [6.356, 9.006, 6.293], [0.539, 3.223, 8.088], [4.599, 8.04, 8.092], [6.434, 3.258, 10.995], [9.553, 4.281, 10.178], [10.429, 10.073, 13.46], [5.016, 5.669, 6.043], [3.93, 6.607, 8.518], [6.866, 9.809, 11.029], [1.235, 7.367, 9.364], [7.476, 2.281, 17.658], [9.648, 1.973, 6.359], [4.716, 5.544, 7.62], [1.119, 0.677, 10.594], [10.43, 6.488, 9.076], [6.643, 5.344, 5.959], [5.637, 10.237, 8.882], [2.336, 6.854, 8.276], [2.965, 3.714, 7.502], [6.07, 1.26, 8.513], [7.925, 2.899, 11.601], [6.404, 9.931, 12.583], [10.417, 3.417, 6.569], [4.815, 8.59, 6.563], [4.406, 2.002, 12.865], [9.85, 0.458, 8.602], [9.598, 9.609, 10.909], [9.447, 7.708, 12.83], [6.32, 8.633, 16.31], [6.791, 6.377, 12.536], [3.967, 4.629, 5.296], [7.546, 1.38, 7.866], [0.984, 8.976, 9.168], [9.415, 9.251, 12.46], [3.644, 0.997, 6.778], [3.87, 9.921, 6.348], [9.304, 4.615, 6.339], [5.23, 3.16, 12.086], [1.226, 3.705, 5.587], [9.142, 5.687, 9.521], [9.399, 3.679, 11.685], [8.76, 9.914, 6.52], [3.258, 1.998, 5.531], [0.132, 10.192, 9.786], [6.064, 7.589, 10.265], [6.042, 2.261, 9.78], [3.811, 6.54, 12.688], [2.882, 1.707, 12.219], [2.073, 2.758, 8.454], [5.863, 2.678, 19.698], [4.2, 9.29, 21.69], [2.261, 4.003, 17.974], [9.494, 7.981, 19.824], [2.448, 8.176, 21.975], [2.321, 5.282, 19.566], [0.98, 10.359, 18.126], [5.385, 3.822, 16.221], [0.744, 7.862, 17.765], [10.99, 2.848, 18.024], [3.838, 10.11, 18.328], [9.605, 5.419, 19.929], [4.238, 1.371, 19.299], [4.202, 6.475, 19.446], [5.723, 0.931, 16.331], [11.199, 0.263, 23.078], [9.447, 4.361, 23.504], [5.946, 4.36, 23.511], [5.605, 8.745, 13.258], [9.45, 1.555, 23.453], [2.45, 9.615, 23.502], [5.919, 7.919, 19.636], [7.705, 10.324, 17.698], [5.963, 0.179, 19.493], [11.198, 9.291, 21.688], [9.447, 9.613, 23.504], [5.948, 6.803, 23.454], [4.2, 5.51, 23.08], [11.195, 1.513, 21.493], [4.2, 0.26, 23.08], [2.445, 6.804, 23.447], [9.337, 2.694, 19.833], [2.444, 1.556, 23.45], [11.055, 1.377, 19.364], [11.27, 6.627, 19.437], [4.223, 4.824, 18.221], [7.698, 0.261, 23.08], [4.201, 4.041, 21.689], [9.446, 2.925, 21.978], [9.732, 9.175, 16.0], [7.694, 4.042, 21.69], [4.2, 1.514, 21.498], [5.949, 9.612, 23.507], [4.404, 5.728, 16.312], [7.693, 6.764, 21.498], [6.105, 5.375, 19.769], [7.696, 9.292, 21.688], [2.431, 2.324, 19.806], [11.198, 6.763, 21.494], [9.447, 8.176, 21.978], [7.697, 5.51, 23.082], [2.406, 9.132, 17.152], [10.929, 5.257, 17.809], [9.577, 9.152, 18.058], [8.166, 4.679, 18.119], [5.646, 9.155, 18.046], [2.451, 4.362, 23.504], [4.199, 6.764, 21.496], [5.952, 1.554, 23.456], [9.382, 10.661, 19.52], [9.449, 6.802, 23.448], [6.259, 4.081, 18.115], [7.85, 6.401, 19.347], [11.199, 4.039, 21.689], [5.948, 8.174, 21.979], [2.45, 2.925, 21.976], [11.199, 5.51, 23.077], [2.502, 7.818, 19.888], [7.676, 1.226, 19.442], [8.362, 7.476, 17.622], [5.947, 2.924, 21.98], [7.697, 1.516, 21.496], [10.747, 6.613, 15.852], [4.059, 2.275, 14.378], [5.577, 6.5, 14.94], [3.638, 2.327, 17.552], [8.382, 6.5, 15.008], [2.553, 9.536, 13.738], [4.569, 2.238, 16.022], [9.285, 4.808, 12.821], [5.332, 7.046, 13.358], [7.153, 7.094, 16.174], [2.539, 4.949, 16.217], [2.066, 7.941, 15.383], [6.244, 6.054, 17.317], [3.974, 7.534, 17.591], [8.003, 9.912, 13.219], [3.328, 8.811, 11.571], [9.735, 4.108, 18.681], [9.193, 10.239, 14.775], [2.842, 10.401, 15.742], [8.488, 6.3, 13.276]]}, "run_times": ["melt and quench of 2 cells with the learned potential PET-MAD, 64 runs (164 atoms): 3,128 to 5,920 s each on 4 vCPUs (AMD EPYC).", "r²SCAN relaxation, 128 runs (164 atoms): 128 to 1,549 s each on 16 vCPUs (AMD EPYC, Intel Xeon).", "HSE06 single point, 4 runs (164 atoms): 584 to 747 s each on 16 vCPUs (Intel Xeon)."]}